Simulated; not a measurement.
{"formula": "KC6O3NH2Cl2", "space_group": "P-1", "property": "Bader charges", "method": {"name": "r²SCAN+rVV10, with Bader's analysis of the density", "program": "our DFT code", "known_error": "In our tests on over 100 crystals, our DFT code's and VASP's mean charges of an element differed by 0.01 e in the median, and by about 0.3 e at most, in perchlorates, where our DFT code's match a calculation with all the electrons."}, "notes": ["Sites are numbered by element in the order of the structure's list, and are given only where an element's atoms differ by 0.05 e or more.", "A Bader charge is not an oxidation state: in a salt it's usually smaller, and in an alloy it also counts how the atoms share the space.", "Our own script averages the atoms' charges, and gives any maximum of the density on a bond between two like atoms of a non-metal or metalloid to those atoms.", "The remaining notes are on the crystal's structure and ground state.", "The gap in r²SCAN+rVV10 is typically 20 to 30% too narrow, by our tests."], "values": {"mean_charges_e": {"K": 0.89, "C": 0.25, "O": -0.79, "N": 0.24, "H": 0.12, "Cl": -0.24}, "charges_of_unlike_sites_e": {"C1": 0.04, "C2": 0.06, "C3": 0.96, "C4": 0.08, "C5": 0.31, "C6": 0.06, "O1": -1.25, "O2": -0.56, "O3": -0.58}, "mean_basin_volumes_Å3": {"K": 19.2, "C": 9.2, "O": 15.5, "N": 7.3, "H": 6.1, "Cl": 29.8}}, "structure": {"cell": {"a": 4.321, "b": 6.66, "c": 14.718, "alpha": 88.63, "beta": 81.11, "gamma": 77.17}, "sites": [["K", "2i", 0.1753, 0.2, 0.4474], ["C", "2i", 0.1415, 0.9765, 0.7765], ["C", "2i", 0.1683, 0.0343, 0.8629], ["C", "2i", 0.2543, 0.0741, 0.693], ["C", "2i", 0.3163, 0.1984, 0.8734], ["C", "2i", 0.4188, 0.2339, 0.7097], ["C", "2i", 0.4423, 0.2959, 0.7987], ["O", "2i", 0.2116, 0.0173, 0.6156], ["O", "2i", 0.2809, 0.5346, 0.3474], ["O", "2i", 0.4221, 0.7211, 0.4452], ["N", "2i", 0.4245, 0.6689, 0.364], ["H", "2i", 0.0773, 0.9535, 0.9222], ["H", "2i", 0.4357, 0.5819, 0.1937], ["Cl", "2i", -0.0301, 0.7699, 0.7631], ["Cl", "2i", 0.3469, 0.272, 0.9832]], "relaxed_in": "r²SCAN+rVV10", "starting_structure": "a measured one from the Crystallography Open Database"}, "ground_state": {"method": "r²SCAN+rVV10", "program": "our DFT code", "energy_above_hull_meV_per_atom": 484, "magnetic_order": "none"}, "notes_on_the_results": {"notes": ["The remaining notes are on the crystal's structure and ground state.", "Its volume ends 7% smaller than in the measured structure from which it began. The calculation leaves out thermal and zero-point expansion."]}, "run_times": {"this_property": ["Our DFT code, r²SCAN+rVV10 single point with Bader charges (30 atoms, 120 k-points): 22 s on 16 vCPUs (AMD EPYC)."]}}